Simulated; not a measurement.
{"material": "V₂C on 6H-SiC(000-1)", "family": "contacts to silicon carbide", "design": {"semiconductor": "6H-SiC", "face": "(000-1)", "contact": "V2C"}, "name": "V₂C on 6H-SiC(000-1)", "semiconductor": "6H-SiC", "semiconductor_face": "(000-1)", "contact": "V2C", "contact_structure": "relaxed from COD 1533881", "contact_space_group": "Pbcn", "spin": "none, so any magnetic order is left out", "terminating_element": null, "segregated_element": null, "method": "Periodic cells of alternating semiconductor and contact, each with two interfaces and its own orientation of the contact, which takes the strain. The learned potential PET-MAD chose each cell's endings and arrangement. Our DFT code then relaxed all but the semiconductor's middle in r²SCAN (PAW, 480 eV). A barrier joins r²SCAN's Fermi level to the bulk's HSE06 band edges through the electrostatic potential in that middle, with spin–orbit coupling in the valence edge. It is the named face's, and the interface energy is the mean of that face's and the opposite one's. The interface energy is against the bulk semiconductor and the strained contact, whose strain energy is the learned potential's, at the chemical potentials given, which are in the middle of any range that is left free, and against the pure element for any added atoms. That with no reservoir has each cell at the potentials that favour it least, of those that the two crystals allow. A relaxation has settled once its forces are under 0.12 eV/Å and the next step promises under 0.03 eV, or once they are under 0.35 eV/Å and two steps have gained under 0.03 eV.", "check_against_measurements": {"summary": "This method failed its comparison with measurements on such contacts. Against 8 published barriers of cleanly laid or reacted contacts on bare 6H-SiC, it was 0.39 eV off (root mean square), and 0.18 eV too high on average. Seven more, on oxygen-covered 3C-SiC, were 0.71 eV too low. Over all 15, the difference between two contacts was 0.51 eV off, which is worse than the 0.41 eV of predicting none, and had the right sign in only 12 of 23 pairs that differ by 0.2 eV or more. Most compounds, and interface energies, are unchecked. The calculated gaps are 0.11 to 0.14 eV under the measured ones in Hara's thesis (Kyoto University). So these values are this method's, and aren't known to be a real contact's.", "properties": {}}, "notes": ["on this polar face the barrier is rough, as the potential's slope in the semiconductor's middle is followed in a straight line to the face", "every interface is clean and at 0 K; the search lets the outer 3 to 4 Å of each crystal mix, which for a reactive metal can take up most or all of the contact, as that may be only 11 Å thick", "the search is short and can miss the lowest arrangement, and the barriers have no image lowering or band bending", "the k-mesh is shifted to leave out the zone's centre, so states at a band's very edge aren't sampled; a negative barrier means that the Fermi level lies in the band, and its size is rough", "VASP supplied the band edges' small steps from the k-mesh to the true extrema, and the spin–orbit shift", "the search could add or remove outer atoms, so the element that meets the contact needn't be the one that usually ends this face"], "electron_barrier_eV": 1.2, "hole_barrier_eV": 1.71, "hse06_band_gap_eV": 2.91, "interface_energy_J_per_m2": 2.67, "interface_energy_with_no_reservoir_J_per_m2": 2.99, "values_are": "means over the cells", "cells_without_a_result": 0, "barrier_standard_error_eV": 0.19, "barrier_standard_error_is": "from the 0.27 eV by which such a contact's cells usually scatter", "chemical_potentials_against_the_elements_eV": {"Si": -0.36, "C": -0.36, "V": -0.72}, "cells": [{"contact_face": "(010)", "contact_strains_percent": [6.5, 2.3], "area_angstrom2": 49.2, "formula": "C73Si54V48", "electron_barrier_eV": 1.06, "hole_barrier_eV": 1.84, "interface_energy_J_per_m2": 2.57, "rough_electron_barrier_at_the_opposite_face_eV": 1.11, "k_mesh": [6, 4, 1], "largest_force_eV_per_angstrom": 0.109, "relaxation_settled": true, "thickest_mixed_layer_angstrom": 0.0, "contact_atoms": 72, "contact_atoms_over_3.6_angstrom_from_the_semiconductors": 46, "structure_from_the_learned_potential": {"lattice_angstrom": [[4.615, 2.664, 0.0], [-4.615, 7.993, 0.0], [1.768, -4.233, 38.95]], "species": ["V", "V", "C", "V", "V", "C", "V", "C", "C", "V", "V", "V", "V", "V", "V", "V", "C", "C", "C", "Si", "Si", "Si", "Si", "Si", "Si", "C", "C", "C", "C", "C", "C", "Si", "Si", "Si", "Si", "Si", "Si", "C", "C", "C", "C", "C", "C", "Si", "Si", "Si", "Si", "Si", "Si", "C", "C", "C", "C", "C", "C", "Si", "Si", "Si", "Si", "Si", "Si", "C", "C", "C", "C", "C", "C", "Si", "Si", "Si", "Si", "Si", "Si", "C", "C", "C", "C", "C", "C", "Si", "Si", "Si", "Si", "Si", "Si", "C", "C", "C", "C", "C", "C", "Si", "Si", "Si", "Si", "Si", "Si", "C", "C", "C", "C", "C", "C", "Si", "Si", "Si", "Si", "Si", "Si", "C", "C", "C", "C", "C", "C", "Si", "Si", "Si", "Si", "Si", "Si", "C", "V", "V", "V", "V", "C", "V", "V", "V", "C", "C", "V", "C", "C", "V", "V", "V", "V", "V", "V", "V", "V", "C", "C", "C", "C", "V", "V", "V", "V", "V", "V", "V", "V", "C", "C", "C", "C", "V", "V", "V", "V", "V", "V", "V", "V", "C", "C", "C", "C", "V", "V", "V", "V"], "cartesian_positions_angstrom": [[2.682, 5.581, -15.226], [-1.492, 5.894, -15.192], [0.59, 5.742, -15.188], [0.846, 1.894, -15.147], [0.391, 9.625, -15.131], [2.931, 1.751, -15.079], [0.91, 7.168, -13.791], [-0.535, 2.451, -13.769], [-2.858, 6.426, -13.732], [0.308, 4.344, -13.751], [3.13, 3.238, -13.648], [-1.863, 8.314, -13.605], [2.607, 5.744, -12.611], [1.006, 2.07, -12.509], [-1.532, 5.919, -12.38], [0.277, 9.353, -12.352], [-0.342, 7.442, -12.291], [1.622, 4.062, -12.301], [2.957, 1.81, -12.206], [0.005, 7.147, -10.452], [1.527, 4.353, -10.424], [-1.51, 4.381, -10.393], [-3.03, 7.154, -10.368], [3.033, 1.823, -10.359], [-0.044, 1.776, -10.316], [1.514, 6.186, -9.856], [-1.51, 6.215, -9.818], [-0.005, 8.916, -9.817], [1.544, 0.904, -9.703], [0.002, 3.55, -9.692], [3.055, 3.554, -9.697], [1.533, 6.207, -7.914], [-1.525, 6.211, -7.901], [0.005, 8.896, -7.894], [1.536, 0.898, -7.834], [0.003, 3.552, -7.833], [3.068, 3.555, -7.83], [1.541, 7.991, -7.297], [-1.526, 7.989, -7.271], [0.003, 5.338, -7.256], [3.065, 5.338, -7.245], [0.0, 10.656, -7.237], [1.537, 2.665, -7.21], [-3.074, 5.328, -5.37], [-1.532, 7.99, -5.358], [-1.544, 2.67, -5.346], [0.002, 5.335, -5.353], [0.002, -0.003, -5.342], [1.538, 2.665, -5.33], [0.004, 8.876, -4.728], [1.544, 0.883, -4.721], [1.536, 6.223, -4.724], [-1.54, 6.216, -4.73], [3.079, 3.555, -4.717], [-0.003, 3.558, -4.72], [0.0, 8.882, -2.831], [1.538, 0.888, -2.831], [1.538, 6.217, -2.831], [-1.538, 6.217, -2.831], [3.077, 3.553, -2.831], [0.0, 3.553, -2.831], [-1.538, 9.77, -2.204], [0.0, 1.776, -2.204], [0.0, 7.105, -2.204], [-3.077, 7.105, -2.204], [1.538, 4.441, -2.204], [-1.538, 4.441, -2.204], [-1.538, 9.77, -0.317], [0.0, 1.776, -0.317], [0.0, 7.105, -0.317], [-3.077, 7.105, -0.317], [1.538, 4.441, -0.317], [-1.538, 4.441, -0.317], [-3.077, 5.329, 0.307], [-1.538, 7.993, 0.307], [-1.538, 2.664, 0.307], [0.0, 5.329, 0.307], [0.0, 0.0, 0.307], [1.538, 2.664, 0.307], [-3.077, 5.329, 2.2], [-1.538, 7.993, 2.2], [-1.538, 2.664, 2.2], [0.0, 5.329, 2.2], [0.0, 0.0, 2.2], [1.538, 2.664, 2.2], [-1.538, 9.77, 2.831], [0.0, 1.776, 2.831], [0.0, 7.105, 2.831], [-3.077, 7.105, 2.831], [1.538, 4.441, 2.831], [-1.538, 4.441, 2.831], [-1.539, 9.771, 4.727], [-0.006, 1.767, 4.722], [0.01, 7.109, 4.713], [-3.079, 7.108, 4.702], [1.532, 4.439, 4.729], [-1.538, 4.433, 4.703], [0.009, 8.886, 5.354], [1.538, 0.881, 5.357], [1.55, 6.222, 5.366], [-1.539, 6.216, 5.295], [3.067, 3.553, 5.38], [-0.014, 3.538, 5.349], [-1.535, 6.213, 7.145], [-0.03, 3.528, 7.233], [-3.069, 8.869, 7.245], [0.026, 8.882, 7.244], [1.556, 6.232, 7.266], [3.042, 3.553, 7.282], [-0.0, 5.325, 7.741], [-1.499, 7.969, 7.81], [1.496, 2.654, 7.863], [-0.012, 10.642, 7.883], [-3.04, 5.352, 7.877], [3.046, 5.328, 7.976], [-0.17, 5.49, 9.558], [-1.272, 7.608, 9.635], [-0.009, 0.472, 9.704], [1.159, 2.524, 9.732], [-2.846, 5.646, 9.799], [-1.376, 2.461, 9.942], [-2.186, 4.245, 11.083], [0.411, 6.999, 11.384], [-0.109, 4.066, 11.404], [-2.676, 7.978, 11.446], [2.671, 3.042, 11.492], [-0.006, 0.057, 11.501], [2.243, 5.373, 12.527], [-1.981, 5.665, 12.648], [0.297, 1.688, 12.723], [0.132, 5.535, 12.732], [2.34, 1.479, 12.753], [-0.243, 9.228, 12.752], [-3.372, 6.15, 14.089], [-1.114, 2.189, 14.078], [-0.183, 4.059, 14.128], [0.334, 6.954, 14.159], [2.604, 2.965, 14.175], [-2.482, 8.022, 14.185], [0.276, 1.665, 15.465], [-1.998, 5.637, 15.46], [-0.143, 9.346, 15.481], [2.133, 5.376, 15.438], [1.206, 3.523, 15.508], [-1.077, 7.492, 15.528], [0.067, 0.183, 16.852], [-2.243, 4.168, 16.851], [2.604, 2.968, 16.907], [0.3, 6.962, 16.926], [-2.472, 8.053, 16.92], [-0.171, 4.049, 16.911], [0.298, 1.635, 18.234], [-2.007, 5.623, 18.237], [-0.165, 9.39, 18.239], [2.137, 5.385, 18.234], [2.374, 1.516, 18.295], [0.066, 5.502, 18.295], [-1.097, 2.185, 19.623], [-3.386, 6.166, 19.624], [-2.45, 8.023, 19.674], [-0.166, 4.041, 19.69], [2.584, 2.995, 19.674], [0.296, 6.976, 19.691], [0.282, 1.658, 20.99], [-2.013, 5.646, 21.02], [-0.153, 9.363, 20.988], [2.147, 5.369, 21.017], [1.202, 3.519, 21.063], [-1.073, 7.5, 21.069], [0.06, 0.188, 22.384], [-2.228, 4.173, 22.419], [2.611, 2.972, 22.415], [0.317, 6.957, 22.47], [-2.494, 8.045, 22.42], [-0.166, 4.049, 22.492]]}, "structure_relaxed_in_r2scan": {"lattice_angstrom": [[4.615, 2.664, 0.0], [-4.615, 7.993, 0.0], [1.764, -4.227, 38.907]], "species": ["V", "V", "C", "V", "V", "C", "V", "C", "C", "V", "V", "V", "V", "V", "V", "V", "C", "C", "C", "Si", "Si", "Si", "Si", "Si", "Si", "C", "C", "C", "C", "C", "C", "Si", "Si", "Si", "Si", "Si", "Si", "C", "C", "C", "C", "C", "C", "Si", "Si", "Si", "Si", "Si", "Si", "C", "C", "C", "C", "C", "C", "Si", "Si", "Si", "Si", "Si", "Si", "C", "C", "C", "C", "C", "C", "Si", "Si", "Si", "Si", "Si", "Si", "C", "C", "C", "C", "C", "C", "Si", "Si", "Si", "Si", "Si", "Si", "C", "C", "C", "C", "C", "C", "Si", "Si", "Si", "Si", "Si", "Si", "C", "C", "C", "C", "C", "C", "Si", "Si", "Si", "Si", "Si", "Si", "C", "C", "C", "C", "C", "C", "Si", "Si", "Si", "Si", "Si", "Si", "C", "V", "V", "V", "V", "C", "V", "V", "V", "C", "C", "V", "C", "C", "V", "V", "V", "V", "V", "V", "V", "V", "C", "C", "C", "C", "V", "V", "V", "V", "V", "V", "V", "V", "C", "C", "C", "C", "V", "V", "V", "V", "V", "V", "V", "V", "C", "C", "C", "C", "V", "V", "V", "V"], "cartesian_positions_angstrom": [[2.676, 5.604, -15.226], [-1.445, 5.911, -15.21], [0.608, 5.762, -15.194], [0.898, 1.93, -15.179], [0.393, 9.617, -15.153], [2.956, 1.768, -15.133], [0.873, 7.214, -13.788], [-0.508, 2.453, -13.829], [-2.833, 6.443, -13.772], [0.349, 4.326, -13.741], [3.144, 3.256, -13.684], [-1.819, 8.325, -13.67], [2.683, 5.759, -12.643], [1.031, 1.981, -12.613], [-1.522, 5.91, -12.452], [0.305, 9.44, -12.432], [-0.334, 7.455, -12.276], [1.665, 4.093, -12.314], [2.978, 1.817, -12.234], [-0.005, 7.153, -10.447], [1.528, 4.36, -10.421], [-1.51, 4.37, -10.413], [-3.032, 7.128, -10.373], [3.024, 1.814, -10.364], [-0.049, 1.786, -10.394], [1.507, 6.193, -9.841], [-1.509, 6.198, -9.806], [-0.01, 8.913, -9.787], [1.538, 0.887, -9.722], [0.004, 3.547, -9.694], [3.057, 3.55, -9.709], [1.527, 6.206, -7.909], [-1.526, 6.206, -7.893], [-0.002, 8.899, -7.881], [1.533, 0.892, -7.849], [0.002, 3.553, -7.842], [3.068, 3.553, -7.848], [1.538, 7.991, -7.284], [-1.533, 7.986, -7.26], [0.0, 5.333, -7.241], [3.064, 5.335, -7.244], [-0.003, 10.66, -7.232], [1.536, 2.661, -7.215], [-3.077, 5.327, -5.366], [-1.536, 7.988, -5.356], [-1.546, 2.668, -5.351], [-0.0, 5.333, -5.351], [-0.002, -0.001, -5.344], [1.537, 2.663, -5.338], [0.001, 8.878, -4.724], [1.54, 0.884, -4.716], [1.536, 6.221, -4.72], [-1.542, 6.215, -4.723], [3.077, 3.555, -4.714], [-0.004, 3.555, -4.717], [0.0, 8.882, -2.831], [1.538, 0.888, -2.831], [1.538, 6.217, -2.831], [-1.538, 6.217, -2.831], [3.077, 3.553, -2.831], [0.0, 3.553, -2.831], [-1.538, 9.77, -2.204], [0.0, 1.776, -2.204], [0.0, 7.105, -2.204], [-3.077, 7.105, -2.204], [1.538, 4.441, -2.204], [-1.538, 4.441, -2.204], [-1.538, 9.77, -0.317], [0.0, 1.776, -0.317], [0.0, 7.105, -0.317], [-3.077, 7.105, -0.317], [1.538, 4.441, -0.317], [-1.538, 4.441, -0.317], [-3.077, 5.329, 0.307], [-1.538, 7.993, 0.307], [-1.538, 2.664, 0.307], [0.0, 5.329, 0.307], [0.0, 0.0, 0.307], [1.538, 2.664, 0.307], [-3.077, 5.329, 2.2], [-1.538, 7.993, 2.2], [-1.538, 2.664, 2.2], [0.0, 5.329, 2.2], [0.0, 0.0, 2.2], [1.538, 2.664, 2.2], [-1.538, 9.77, 2.831], [0.0, 1.776, 2.831], [0.0, 7.105, 2.831], [-3.077, 7.105, 2.831], [1.538, 4.441, 2.831], [-1.538, 4.441, 2.831], [-1.542, 9.768, 4.729], [-0.01, 1.766, 4.726], [0.008, 7.106, 4.717], [-3.081, 7.105, 4.705], [1.529, 4.435, 4.734], [-1.544, 4.428, 4.709], [0.004, 8.885, 5.346], [1.535, 0.879, 5.354], [1.544, 6.214, 5.368], [-1.543, 6.213, 5.291], [3.065, 3.549, 5.38], [-0.018, 3.535, 5.351], [-1.543, 6.202, 7.144], [-0.032, 3.521, 7.243], [-3.074, 8.866, 7.246], [0.014, 8.87, 7.236], [1.546, 6.218, 7.278], [3.036, 3.546, 7.288], [-0.018, 5.314, 7.763], [-1.508, 7.962, 7.804], [1.497, 2.643, 7.876], [-0.013, 10.632, 7.881], [-3.059, 5.343, 7.856], [3.045, 5.318, 7.977], [-0.262, 5.464, 9.579], [-1.305, 7.595, 9.628], [0.008, 0.443, 9.704], [1.2, 2.504, 9.762], [-2.832, 5.648, 9.765], [-1.313, 2.441, 9.943], [-2.183, 4.345, 11.124], [0.419, 7.056, 11.376], [-0.086, 4.068, 11.436], [-2.643, 8.02, 11.476], [2.703, 3.089, 11.507], [0.024, 0.098, 11.511], [2.285, 5.444, 12.527], [-1.917, 5.704, 12.69], [0.357, 1.737, 12.722], [0.184, 5.574, 12.706], [2.377, 1.532, 12.753], [-0.215, 9.268, 12.744], [-3.353, 6.171, 14.098], [-1.078, 2.24, 14.069], [-0.153, 4.106, 14.122], [0.366, 6.993, 14.159], [2.651, 3.026, 14.144], [-2.473, 8.038, 14.162], [0.324, 1.701, 15.462], [-1.966, 5.678, 15.466], [-0.131, 9.381, 15.477], [2.149, 5.403, 15.436], [1.243, 3.556, 15.477], [-1.054, 7.529, 15.492], [0.092, 0.214, 16.846], [-2.218, 4.198, 16.852], [2.642, 3.009, 16.871], [0.335, 7.01, 16.896], [-2.456, 8.068, 16.886], [-0.155, 4.065, 16.876], [0.339, 1.68, 18.209], [-1.967, 5.672, 18.216], [-0.154, 9.402, 18.215], [2.145, 5.392, 18.21], [2.399, 1.545, 18.247], [0.091, 5.53, 18.245], [-1.07, 2.207, 19.598], [-3.365, 6.197, 19.601], [-2.454, 8.052, 19.629], [-0.159, 4.056, 19.635], [2.633, 3.022, 19.628], [0.338, 7.008, 19.642], [0.324, 1.678, 20.952], [-1.975, 5.673, 20.972], [-0.15, 9.389, 20.95], [2.156, 5.391, 20.975], [1.23, 3.54, 20.996], [-1.056, 7.526, 21.002], [0.086, 0.206, 22.35], [-2.21, 4.197, 22.378], [2.645, 3.006, 22.362], [0.352, 7.003, 22.398], [-2.47, 8.065, 22.363], [-0.16, 4.059, 22.406]]}}, {"contact_face": "(011)", "contact_strains_percent": [5.0, 2.3], "area_angstrom2": 73.8, "formula": "C101Si80V60", "electron_barrier_eV": 1.34, "hole_barrier_eV": 1.57, "interface_energy_J_per_m2": 2.78, "rough_electron_barrier_at_the_opposite_face_eV": 0.94, "k_mesh": [4, 4, 1], "largest_force_eV_per_angstrom": 0.091, "relaxation_settled": true, "thickest_mixed_layer_angstrom": 0.3, "contact_atoms": 89, "contact_atoms_over_3.6_angstrom_from_the_semiconductors": 54, "structure_from_the_learned_potential": {"lattice_angstrom": [[9.23, 0.0, 0.0], [4.615, 7.993, 0.0], [6.465, 3.637, 35.57]], "species": ["V", "V", "C", "C", "V", "V", "V", "V", "C", "C", "V", "V", "V", "V", "V", "Si", "C", "C", "C", "V", "V", "Si", "Si", "Si", "Si", "Si", "Si", "Si", "Si", "Si", "C", "C", "C", "C", "C", "C", "C", "C", "C", "Si", "Si", "Si", "Si", "Si", "Si", "Si", "Si", "Si", "C", "C", "C", "C", "C", "C", "C", "C", "C", "Si", "Si", "Si", "Si", "Si", "Si", "Si", "Si", "Si", "C", "C", "C", "C", "C", "C", "C", "C", "C", "Si", "Si", "Si", "Si", "Si", "Si", "Si", "Si", "Si", "C", "C", "C", "C", "C", "C", "C", "C", "C", "Si", "Si", "Si", "Si", "Si", "Si", "Si", "Si", "Si", "C", "C", "C", "C", "C", "C", "C", "C", "C", "Si", "Si", "Si", "Si", "Si", "Si", "Si", "Si", "Si", "C", "C", "C", "C", "C", "C", "C", "C", "C", "Si", "Si", "Si", "Si", "Si", "Si", "Si", "Si", "Si", "C", "C", "C", "C", "C", "C", "C", "C", "C", "Si", "Si", "Si", "Si", "Si", "Si", "Si", "Si", "Si", "C", "C", "C", "C", "C", "C", "C", "C", "C", "Si", "Si", "Si", "Si", "Si", "Si", "Si", "V", "V", "V", "C", "C", "V", "V", "V", "V", "V", "V", "C", "C", "V", "V", "V", "V", "C", "C", "V", "V", "V", "V", "C", "C", "V", "V", "V", "V", "C", "C", "V", "V", "V", "V", "C", "C", "V", "V", "V", "V", "C", "C", "V", "V", "V", "V", "C", "C", "V", "V", "V", "V", "C", "C", "V", "V", "V", "V", "C", "C", "V", "V", "V", "V", "C", "C", "V", "V"], "cartesian_positions_angstrom": [[11.774, 5.544, -14.697], [5.232, 1.524, -14.425], [5.953, 3.453, -14.264], [12.775, 7.32, -14.125], [9.099, 1.205, -14.028], [6.66, 5.345, -13.926], [2.225, 0.071, -13.727], [9.429, 3.967, -13.7], [3.438, 1.826, -13.6], [10.143, 5.828, -13.308], [4.364, 3.673, -13.077], [11.138, 7.555, -12.963], [7.268, 2.937, -12.762], [4.445, 6.293, -12.621], [1.908, 2.362, -12.477], [11.494, 4.812, -12.395], [6.39, 6.679, -12.339], [9.135, 2.302, -12.324], [5.956, 1.569, -12.294], [8.323, 6.017, -12.227], [4.202, 0.782, -12.118], [4.589, 4.382, -10.516], [6.191, 7.068, -10.487], [12.269, 7.131, -10.488], [9.183, 1.859, -10.462], [6.148, 1.772, -10.426], [7.725, 4.372, -10.394], [9.294, 7.099, -10.285], [3.017, 1.835, -10.269], [10.8, 4.462, -10.206], [4.618, 6.203, -9.904], [1.476, 0.867, -9.834], [6.142, 3.536, -9.802], [7.712, 6.188, -9.798], [7.687, 0.91, -9.804], [4.599, 0.909, -9.77], [9.253, 3.561, -9.685], [10.81, 6.248, -9.659], [3.102, 3.575, -9.636], [4.607, 6.214, -7.946], [1.514, 0.882, -7.905], [7.689, 0.897, -7.898], [6.151, 3.548, -7.894], [7.702, 6.201, -7.891], [4.607, 0.898, -7.863], [9.236, 3.552, -7.825], [10.784, 6.234, -7.804], [3.089, 3.562, -7.795], [6.147, 5.331, -7.294], [13.834, 7.982, -7.285], [7.679, 7.988, -7.284], [7.687, 2.665, -7.251], [6.15, 0.024, -7.242], [1.541, 2.648, -7.232], [4.628, 2.661, -7.232], [9.234, 5.336, -7.228], [3.096, 5.344, -7.225], [-0.002, -0.005, -5.368], [1.539, 2.656, -5.341], [3.088, 5.337, -5.337], [3.072, -0.002, -5.363], [4.623, 2.663, -5.341], [6.151, 5.331, -5.371], [6.154, 0.01, -5.345], [7.689, 2.665, -5.352], [9.23, 5.332, -5.339], [7.696, 0.889, -4.725], [9.23, 3.552, -4.721], [10.771, 6.222, -4.72], [1.536, 0.88, -4.727], [3.079, 3.553, -4.72], [4.624, 6.22, -4.722], [4.609, 0.886, -4.723], [6.156, 3.558, -4.723], [7.687, 6.218, -4.729], [7.692, 0.888, -2.831], [9.23, 3.553, -2.831], [10.768, 6.217, -2.831], [1.538, 0.888, -2.831], [3.077, 3.553, -2.831], [4.615, 6.217, -2.831], [4.615, 0.888, -2.831], [6.153, 3.553, -2.831], [7.692, 6.217, -2.831], [6.153, 1.776, -2.204], [7.692, 4.441, -2.204], [9.23, 7.105, -2.204], [9.23, 1.776, -2.204], [10.768, 4.441, -2.204], [12.307, 7.105, -2.204], [3.077, 1.776, -2.204], [4.615, 4.441, -2.204], [6.153, 7.105, -2.204], [6.153, 1.776, -0.317], [7.692, 4.441, -0.317], [9.23, 7.105, -0.317], [9.23, 1.776, -0.317], [10.768, 4.441, -0.317], [12.307, 7.105, -0.317], [3.077, 1.776, -0.317], [4.615, 4.441, -0.317], [6.153, 7.105, -0.317], [0.0, 0.0, 0.307], [1.538, 2.664, 0.307], [3.077, 5.329, 0.307], [3.077, 0.0, 0.307], [4.615, 2.664, 0.307], [6.153, 5.329, 0.307], [6.153, 0.0, 0.307], [7.692, 2.664, 0.307], [9.23, 5.329, 0.307], [0.0, 0.0, 2.2], [1.538, 2.664, 2.2], [3.077, 5.329, 2.2], [3.077, 0.0, 2.2], [4.615, 2.664, 2.2], [6.153, 5.329, 2.2], [6.153, 0.0, 2.2], [7.692, 2.664, 2.2], [9.23, 5.329, 2.2], [6.153, 1.776, 2.831], [7.692, 4.441, 2.831], [9.23, 7.105, 2.831], [9.23, 1.776, 2.831], [10.768, 4.441, 2.831], [12.307, 7.105, 2.831], [3.077, 1.776, 2.831], [4.615, 4.441, 2.831], [6.153, 7.105, 2.831], [6.158, 1.785, 4.729], [7.686, 4.434, 4.71], [9.245, 7.1, 4.729], [9.216, 1.76, 4.702], [10.764, 4.436, 4.725], [12.293, 7.103, 4.736], [3.089, 1.78, 4.714], [4.614, 4.444, 4.724], [6.158, 7.102, 4.708], [7.678, 0.887, 5.379], [9.218, 3.531, 5.314], [10.768, 6.199, 5.413], [1.537, 0.895, 5.287], [3.075, 3.559, 5.347], [4.609, 6.223, 5.337], [4.636, 0.887, 5.359], [6.154, 3.563, 5.374], [7.705, 6.206, 5.327], [1.538, 0.942, 7.146], [9.21, 3.462, 7.182], [4.608, 6.248, 7.212], [7.714, 6.198, 7.201], [4.647, 0.882, 7.254], [3.046, 3.556, 7.242], [6.163, 3.576, 7.288], [7.671, 0.898, 7.299], [10.772, 6.155, 7.351], [3.066, 0.01, 7.701], [9.255, 0.032, 7.798], [6.15, 5.401, 7.815], [4.613, 2.678, 7.841], [10.764, 2.662, 7.864], [9.198, 5.23, 7.883], [7.659, 2.666, 7.949], [3.138, 5.326, 7.942], [10.776, 7.933, 7.964], [2.816, 0.209, 9.508], [9.177, 4.224, 9.552], [0.355, 0.354, 9.618], [6.209, 5.867, 9.623], [4.133, 2.783, 9.65], [3.446, 5.116, 9.886], [10.804, 7.913, 9.911], [7.156, 2.434, 10.056], [1.698, 2.48, 10.227], [8.436, 6.202, 10.752], [11.923, 6.704, 10.929], [5.31, 2.684, 11.086], [4.268, 0.923, 11.191], [10.672, 5.087, 11.25], [8.139, 0.562, 11.469], [5.823, 4.575, 11.511], [6.28, 7.491, 11.756], [8.559, 3.449, 11.836], [10.647, 3.281, 12.106], [8.316, 7.365, 12.303], [3.519, 3.284, 12.304], [10.423, 7.257, 12.456], [3.719, 6.05, 12.639], [6.095, 2.032, 12.792], [5.781, 5.952, 12.963], [8.178, 1.875, 13.021], [0.981, 1.696, 13.187], [7.835, 5.716, 13.28], [10.582, 4.589, 13.726], [3.615, 0.693, 13.751], [4.501, 2.535, 13.953], [11.469, 6.457, 13.976], [5.437, 4.369, 14.232], [7.793, 0.331, 14.263], [8.004, 3.148, 14.579], [5.658, 7.172, 14.546], [8.942, 5.015, 14.822], [1.99, 1.068, 14.832], [2.906, 2.922, 15.122], [9.838, 6.861, 15.116], [5.585, 1.784, 15.516], [12.509, 5.756, 15.53], [5.316, 5.617, 15.802], [7.63, 1.607, 15.815], [7.401, 5.493, 16.058], [9.728, 1.529, 16.072], [3.02, 0.297, 16.391], [9.947, 4.286, 16.418], [2.802, 4.18, 16.706], [5.113, 0.179, 16.636], [4.845, 4.037, 16.98], [7.155, 0.031, 16.958], [7.524, 2.896, 17.359], [5.208, 6.917, 17.34], [1.488, 0.777, 17.629], [8.413, 4.745, 17.642], [2.451, 2.631, 17.969], [9.371, 6.62, 17.872], [4.976, 1.44, 18.202], [11.901, 5.433, 18.275], [5.903, 3.289, 18.519], [12.84, 7.309, 18.5], [9.126, 1.159, 18.807], [6.792, 5.122, 18.767], [2.542, 0.006, 19.152], [9.497, 4.05, 19.199], [2.3, 3.902, 19.55], [9.23, 7.865, 19.42], [4.375, 3.69, 19.817], [11.327, 7.777, 19.756], [4.672, 6.598, 20.057], [6.88, 2.522, 20.085], [8.962, 2.459, 20.326], [6.719, 6.39, 20.291], [1.758, 2.328, 20.721], [8.758, 6.267, 20.542]]}, "structure_relaxed_in_r2scan": {"lattice_angstrom": [[9.23, 0.0, 0.0], [4.615, 7.993, 0.0], [6.474, 3.66, 35.524]], "species": ["V", "V", "C", "C", "V", "V", "V", "V", "C", "C", "V", "V", "V", "V", "V", "Si", "C", "C", "C", "V", "V", "Si", "Si", "Si", "Si", "Si", "Si", "Si", "Si", "Si", "C", "C", "C", "C", "C", "C", "C", "C", "C", "Si", "Si", "Si", "Si", "Si", "Si", "Si", "Si", "Si", "C", "C", "C", "C", "C", "C", "C", "C", "C", "Si", "Si", "Si", "Si", "Si", "Si", "Si", "Si", "Si", "C", "C", "C", "C", "C", "C", "C", "C", "C", "Si", "Si", "Si", "Si", "Si", "Si", "Si", "Si", "Si", "C", "C", "C", "C", "C", "C", "C", "C", "C", "Si", "Si", "Si", "Si", "Si", "Si", "Si", "Si", "Si", "C", "C", "C", "C", "C", "C", "C", "C", "C", "Si", "Si", "Si", "Si", "Si", "Si", "Si", "Si", "Si", "C", "C", "C", "C", "C", "C", "C", "C", "C", "Si", "Si", "Si", "Si", "Si", "Si", "Si", "Si", "Si", "C", "C", "C", "C", "C", "C", "C", "C", "C", "Si", "Si", "Si", "Si", "Si", "Si", "Si", "Si", "Si", "C", "C", "C", "C", "C", "C", "C", "C", "C", "Si", "Si", "Si", "Si", "Si", "Si", "Si", "V", "V", "V", "C", "C", "V", "V", "V", "V", "V", "V", "C", "C", "V", "V", "V", "V", "C", "C", "V", "V", "V", "V", "C", "C", "V", "V", "V", "V", "C", "C", "V", "V", "V", "V", "C", "C", "V", "V", "V", "V", "C", "C", "V", "V", "V", "V", "C", "C", "V", "V", "V", "V", "C", "C", "V", "V", "V", "V", "C", "C", "V", "V", "V", "V", "C", "C", "V", "V"], "cartesian_positions_angstrom": [[11.761, 5.532, -14.728], [5.203, 1.491, -14.446], [5.93, 3.412, -14.254], [12.78, 7.303, -14.188], [9.106, 1.164, -14.003], [6.69, 5.276, -13.887], [2.276, 0.036, -13.738], [9.388, 3.946, -13.72], [3.467, 1.826, -13.617], [10.124, 5.797, -13.319], [4.328, 3.696, -13.126], [11.171, 7.505, -12.985], [7.289, 2.802, -12.87], [4.451, 6.232, -12.75], [1.916, 2.325, -12.521], [11.465, 4.779, -12.415], [6.391, 6.69, -12.331], [9.17, 2.289, -12.319], [6.03, 1.437, -12.306], [8.388, 6.027, -12.216], [4.214, 0.78, -12.132], [4.579, 4.38, -10.523], [6.183, 7.058, -10.487], [12.292, 7.137, -10.489], [9.212, 1.846, -10.461], [6.178, 1.774, -10.452], [7.714, 4.354, -10.419], [9.297, 7.113, -10.265], [3.0, 1.829, -10.294], [10.79, 4.47, -10.223], [4.618, 6.193, -9.868], [1.484, 0.844, -9.799], [6.136, 3.532, -9.811], [7.717, 6.178, -9.807], [7.702, 0.91, -9.796], [4.603, 0.92, -9.784], [9.245, 3.556, -9.695], [10.811, 6.256, -9.664], [3.084, 3.571, -9.648], [4.608, 6.21, -7.932], [1.51, 0.871, -7.892], [7.697, 0.896, -7.899], [6.149, 3.547, -7.904], [7.708, 6.195, -7.892], [4.608, 0.901, -7.868], [9.231, 3.55, -7.836], [10.787, 6.235, -7.809], [3.083, 3.555, -7.806], [6.151, 5.326, -7.288], [13.832, 7.977, -7.265], [7.684, 7.984, -7.28], [7.685, 2.665, -7.249], [6.152, 0.025, -7.244], [1.536, 2.646, -7.23], [4.625, 2.663, -7.232], [9.239, 5.331, -7.228], [3.092, 5.336, -7.222], [-0.006, -0.008, -5.363], [1.539, 2.655, -5.343], [3.086, 5.336, -5.338], [3.073, -0.002, -5.364], [4.62, 2.663, -5.343], [6.152, 5.329, -5.37], [6.155, 0.011, -5.349], [7.688, 2.665, -5.354], [9.229, 5.33, -5.341], [7.695, 0.89, -4.721], [9.23, 3.55, -4.72], [10.77, 6.222, -4.719], [1.534, 0.879, -4.725], [3.078, 3.554, -4.719], [4.623, 6.216, -4.718], [4.612, 0.886, -4.722], [6.154, 3.556, -4.722], [7.688, 6.217, -4.727], [7.692, 0.888, -2.831], [9.23, 3.553, -2.831], [10.768, 6.217, -2.831], [1.538, 0.888, -2.831], [3.077, 3.553, -2.831], [4.615, 6.217, -2.831], [4.615, 0.888, -2.831], [6.153, 3.553, -2.831], [7.692, 6.217, -2.831], [6.153, 1.776, -2.204], [7.692, 4.441, -2.204], [9.23, 7.105, -2.204], [9.23, 1.776, -2.204], [10.768, 4.441, -2.204], [12.307, 7.105, -2.204], [3.077, 1.776, -2.204], [4.615, 4.441, -2.204], [6.153, 7.105, -2.204], [6.153, 1.776, -0.317], [7.692, 4.441, -0.317], [9.23, 7.105, -0.317], [9.23, 1.776, -0.317], [10.768, 4.441, -0.317], [12.307, 7.105, -0.317], [3.077, 1.776, -0.317], [4.615, 4.441, -0.317], [6.153, 7.105, -0.317], [0.0, 0.0, 0.307], [1.538, 2.664, 0.307], [3.077, 5.329, 0.307], [3.077, 0.0, 0.307], [4.615, 2.664, 0.307], [6.153, 5.329, 0.307], [6.153, 0.0, 0.307], [7.692, 2.664, 0.307], [9.23, 5.329, 0.307], [0.0, 0.0, 2.2], [1.538, 2.664, 2.2], [3.077, 5.329, 2.2], [3.077, 0.0, 2.2], [4.615, 2.664, 2.2], [6.153, 5.329, 2.2], [6.153, 0.0, 2.2], [7.692, 2.664, 2.2], [9.23, 5.329, 2.2], [6.153, 1.776, 2.831], [7.692, 4.441, 2.831], [9.23, 7.105, 2.831], [9.23, 1.776, 2.831], [10.768, 4.441, 2.831], [12.307, 7.105, 2.831], [3.077, 1.776, 2.831], [4.615, 4.441, 2.831], [6.153, 7.105, 2.831], [6.156, 1.788, 4.73], [7.686, 4.44, 4.71], [9.244, 7.101, 4.732], [9.216, 1.763, 4.704], [10.767, 4.439, 4.724], [12.292, 7.105, 4.735], [3.086, 1.783, 4.716], [4.616, 4.446, 4.722], [6.157, 7.106, 4.711], [7.675, 0.888, 5.369], [9.219, 3.539, 5.312], [10.766, 6.199, 5.408], [1.536, 0.9, 5.287], [3.076, 3.561, 5.348], [4.608, 6.224, 5.33], [4.632, 0.89, 5.358], [6.153, 3.57, 5.368], [7.706, 6.208, 5.33], [1.532, 0.939, 7.147], [9.204, 3.466, 7.176], [4.606, 6.253, 7.206], [7.709, 6.198, 7.209], [4.646, 0.882, 7.255], [3.052, 3.567, 7.241], [6.166, 3.578, 7.283], [7.669, 0.898, 7.295], [10.775, 6.168, 7.35], [3.062, 0.008, 7.697], [9.25, 0.033, 7.789], [6.146, 5.404, 7.816], [4.617, 2.681, 7.84], [10.764, 2.67, 7.855], [9.198, 5.24, 7.912], [7.662, 2.665, 7.918], [3.135, 5.336, 7.941], [10.766, 7.938, 7.966], [2.814, 0.178, 9.5], [9.321, 4.166, 9.54], [0.336, 0.355, 9.612], [6.159, 5.862, 9.628], [4.174, 2.806, 9.642], [3.419, 5.109, 9.878], [10.803, 7.919, 9.917], [7.189, 2.429, 10.071], [1.733, 2.411, 10.252], [8.481, 6.164, 10.664], [11.916, 6.706, 10.943], [5.319, 2.667, 11.105], [4.161, 0.98, 11.224], [10.658, 5.093, 11.307], [8.138, 0.554, 11.467], [5.845, 4.538, 11.492], [6.266, 7.438, 11.697], [8.518, 3.451, 11.815], [10.639, 3.26, 12.097], [8.31, 7.309, 12.231], [3.512, 3.289, 12.366], [10.425, 7.27, 12.463], [3.731, 5.994, 12.638], [6.101, 1.983, 12.787], [5.806, 5.923, 12.939], [8.198, 1.863, 13.008], [0.997, 1.67, 13.143], [7.864, 5.696, 13.259], [10.59, 4.566, 13.706], [3.613, 0.624, 13.705], [4.517, 2.492, 13.933], [11.482, 6.434, 13.95], [5.51, 4.333, 14.214], [7.838, 0.306, 14.25], [7.991, 3.164, 14.539], [5.668, 7.171, 14.497], [8.96, 5.004, 14.818], [1.998, 1.045, 14.805], [2.939, 2.858, 15.113], [9.876, 6.831, 15.116], [5.604, 1.744, 15.474], [12.532, 5.728, 15.494], [5.341, 5.608, 15.752], [7.649, 1.599, 15.771], [7.425, 5.526, 16.047], [9.746, 1.541, 16.051], [3.044, 0.249, 16.351], [9.964, 4.237, 16.382], [2.827, 4.152, 16.667], [5.134, 0.155, 16.607], [4.869, 4.039, 16.936], [7.175, 0.04, 16.941], [7.519, 2.886, 17.301], [5.212, 6.908, 17.283], [1.501, 0.76, 17.581], [8.428, 4.728, 17.6], [2.494, 2.597, 17.93], [9.422, 6.585, 17.852], [4.966, 1.45, 18.135], [11.887, 5.439, 18.212], [5.913, 3.274, 18.477], [12.853, 7.297, 18.469], [9.16, 1.129, 18.775], [6.817, 5.087, 18.745], [2.572, -0.022, 19.076], [9.521, 4.028, 19.13], [2.319, 3.896, 19.483], [9.246, 7.865, 19.36], [4.402, 3.709, 19.762], [11.339, 7.793, 19.717], [4.692, 6.545, 20.005], [6.922, 2.48, 20.017], [9.001, 2.439, 20.294], [6.747, 6.374, 20.246], [1.792, 2.346, 20.658], [8.781, 6.286, 20.507]]}}], "notes_on_the_results": {"notes": ["the search could add or remove atoms at the chemical potentials given, as if from a reservoir, and the interface energy includes what that gained; had the two crystals been their only source, with pure elements left over, the same cells would give 2.99 J/m², or less if those elements reacted in turn"]}, "run_times": ["structure search with the learned potential PET-MAD, 2 runs (175 to 241 atoms): 734 to 814 s each on 16 vCPUs (AMD EPYC, Intel Xeon).", "r²SCAN relaxation in our DFT code, 2 runs (175 to 241 atoms): 384 to 460 s each on 16 vCPUs (AMD EPYC).", "r²SCAN single point in our DFT code (175 atoms): 958 s on 16 vCPUs (AMD EPYC).", "r²SCAN single point in our DFT code (241 atoms): 225 s on 16 vCPUs (AMD EPYC)."]}